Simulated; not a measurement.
{"formula": "Si", "space_group": "Fd-3m", "property": "the elastic constants, and the bulk, shear and Young's moduli, in HSE06+D3", "method": {"name": "small strains in HSE06, starting from the crystal as relaxed in HSE06+D3", "program": "dft", "run_in": "HSE06+D3", "as_run": ["The DFT code strained the relaxed crystal in HSE06+D3. Its stresses are corrected for a coarse k-mesh by runs of r²SCAN+rVV10."], "in_general": "The crystal is relaxed in HSE06, with D3 dispersion if its ground state is in HSE06+D3 or has layers, chains or molecules, and strained slightly along each independent direction, in its magnetic order. Each cell's atoms are relaxed on a coarse k-mesh, and r²SCAN's change of stress on a fine one corrects for that, except in magnetic, correlated or nearly gapless insulators. The moduli are Hill's means at 0 K. The DFT code relaxes the crystal and each strained cell's atoms, and gives the stresses. Our own scripts combine them and fit the constants."}, "notes": ["The DFT code strained the relaxed crystal in HSE06+D3. Its stresses are corrected for a coarse k-mesh by runs of r²SCAN+rVV10."], "structure": {"origin_choice": 2, "cell": {"a": 5.39}, "sites": [["Si", "8a", 0.125, 0.125, 0.125]], "relaxed_in": "HSE06+D3", "starting_structure": "a measured one from the Crystallography Open Database"}, "values": {"bulk_modulus_in_HSE06+D3_in_GPa": 102, "shear_modulus_in_HSE06+D3_in_GPa": 70, "Young's_modulus_in_HSE06+D3_in_GPa": 171}, "notes_on_the_results": {"notes": ["Elastic constants in GPa (atoms relaxed under strains of about 1%): C₁₁ = 173, C₁₂ = 66.2, C₄₄ = 84.0.", "A polycrystal, by Hill's mean: bulk modulus 102 GPa, shear modulus 69.9 GPa, Young's modulus 171 GPa, Poisson's ratio 0.22.", "Held at the hybrid's lattice and not its own, and with its atoms relaxed, r²SCAN+rVV10 gives a bulk modulus of 109 GPa and a shear modulus of 69.1 GPa."]}, "run_times": {"this_calculation": ["r²SCAN+rVV10 relaxation in a fixed cell for the elastic constants, 3 runs (2 atoms, 11×11×11 k-mesh): from 2 s (1 step) to 7 s (3 steps) on 4 vCPUs (Intel Xeon), summing to 16 s.", "HSE06+D3 relaxation in a fixed cell for the elastic constants, 2 runs (2 atoms, 6×6×6 k-mesh, 2 steps): 7 to 8 s each on 16 vCPUs (Intel Xeon).", "r²SCAN+rVV10 single point for the elastic constants, 4 runs (2 atoms): from 1 s (6×6×6 k-mesh) to 8 s (11×11×11 k-mesh) on 4 vCPUs (Intel Xeon), summing to 16 s.", "Together these used 6.1 vCPU-minutes."]}}